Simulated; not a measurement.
{"formula": "FePt0.25Pd0.75", "space_group": "P4/mmm", "property": "random alloy", "of": {"alloy": "FePt1-xPdx", "x": 0.75}, "method": {"name": "r²SCAN on a special quasirandom cell of 64 atoms, at 0 K and without the entropy of mixing", "program": "The DFT code, and icet 4.0 for the arrangement", "known_error": "We have no test on such alloys, and in our tests on eight alloys of two metals, the mixing energy missed the measured or fitted one by 17 meV per atom on average, and by 48 in Cu–Au."}, "notes": ["The cell's spins were started in the ferromagnetic order that was found for FePd, but any on Pt as they lie in FePt. No other start was tried, so a lower state may exist, and a real alloy's spins may be disordered. The mixing energy is taken from each end member's own lowest state, which for FePt is ferromagnetic.", "In our tests on metals, r²SCAN made strong magnets' moments 14% too large on average, and gave moments to many that have no magnetic order, which can also shift a mixing energy.", "Spin–orbit coupling is left out, though it is strong on Pt, and can change or remove the moments, and with them the order and any gap.", "The distances are means over each shared site's 12 nearest atoms.", "Our list of phases has no other structure of this formula, so none was compared.", "r²SCAN puts the magnetic metals Cr, Fe and Co too low in energy beside many of their compounds, so one that has been made can seem unstable, most of all where that element is among its competing phases. In our tests, the formation energies of CoSb, Co₂P, Zr₂Co, HfCo₂, FeGe, FeSi and Cr₃Si lay about 0.1 to 0.2 eV per atom above measured ones, but those of Pt's alloys with Cr or Fe (CrPt₃, FePt, FePt₃ and Fe₃Pt) lay about as far below."], "values": {"mixing_energy_meV_per_atom": -5.6, "interaction_parameter_eV_per_shared_site": -0.059, "formation_energy_eV_per_atom": -0.179, "net_spin_moment_μB_per_atom": 1.76, "mean_sizes_of_spin_moments_in_atomic_spheres_μB": {"Fe": 3.28, "Pd": 0.38, "Pt": 0.44}, "density_g_per_cm3": 11.13, "volume_Å3_per_atom": 13.76, "volume_above_vegards_law_percent": 0.1, "mean_nearest_neighbour_distances_Å": {"Fe–Pt": 2.67, "Fe–Pd": 2.68, "Pt–Pt": 2.74, "Pt–Pd": 2.72, "Pd–Pd": 2.71}}, "structure": {"cell": {"a": 2.719, "c": 3.722}, "sites": [["Fe", "1a", 0, 0, 0], [{"Pt": 0.25, "Pd": 0.75}, "1d", 0.5, 0.5, 0.5]], "relaxed_in": "r²SCAN", "starting_structure": "one between the relaxed FePt and FePd, both begun in the structure of FePt, which is a measured one from the Crystallography Open Database"}, "ground_state": {"method": "r²SCAN", "program": "dft", "energy_above_hull_meV_per_atom": 11}, "notes_on_the_results": {"notes": ["Among measured and predicted phases the hull is of FePd2 (I4/mmm), Fe3Pt (Pm-3n) and Fe2PdPt (Cmmm), and lies 17 meV per atom below the end members in this structure, from which the mixing energy is taken.", "The mixing energy takes the end members on the cell's own k-points, and would be −5.3 meV per atom with them on their usual meshes. In our tests on small cells of metals, the k-points left errors of up to 4 meV per atom in the mixing energy.", "The structure is the supercell's average, in FePt's symmetry, and the atoms lie up to 0.08 Å from its sites. A learned potential took the relaxation's first steps, and DFT finished it.", "The formation energy is relative to ferromagnetic bcc Fe, fcc Pd (ferromagnetic in r²SCAN, unlike the real metal; the moments lower it by about 10 meV per atom) and fcc Pt.", "The Fe₃Pt on the hull lies 52 meV per atom below a measured form, which is in space group Pm-3m (COD 1523353)."]}, "run_times": {"this_property": ["r²SCAN single point, 26 runs: from 3 s (2 atoms, 294 k-points, spin-polarised) to 49 s (4 atoms, 1,296 k-points, spin-polarised, light settings) on 4 vCPUs, summing to 7.0 min.", "r²SCAN single point, 4 runs (spin-polarised): from 13 s (8 atoms, 648 k-points, light settings) to 55 s (2 atoms, 3,840 k-points) on 16 vCPUs, summing to 2.2 min.", "r²SCAN single point (8 atoms, 648 k-points, spin-polarised, light settings): 5 s on one H100 GPU.", "r²SCAN single point (64 atoms, 120 k-points, spin-polarised): 96 min on 32 vCPUs (AMD EPYC).", "r²SCAN relaxation, 8 runs (spin-polarised): from 15 s (4 atoms, 686 k-points, 2 steps) to 2.2 min (4 atoms, 640 k-points, 8 steps) on 4 vCPUs, summing to 6.2 min.", "r²SCAN relaxation, 7 runs (spin-polarised): from 25 s (2 atoms, 7,436 k-points, 5 steps) to 3.4 h (64 atoms, 48 k-points, 5 steps) on 16 vCPUs, summing to 3.4 h.", "r²SCAN single point with band energies, 2 runs (2 atoms, bands at 603 k-points, spin-polarised): 26 s (7,776 k-points) and 32 s (7,514 k-points) on 4 vCPUs.", "r²SCAN single point with density of states (2 atoms, 5,324 k-points, spin-polarised): 51 s on 4 vCPUs (Intel Xeon Platinum 8375C).", "r²SCAN+SOC single point with density of states (2 atoms, 5,324 k-points): 25 s on 16 vCPUs (Intel Xeon).", "The learned potential PET-OMat, first guess at the structure, which DFT may not use (2 atoms): 10 s on 4 vCPUs (Intel Xeon).", "The learned potential PET-OMat, relaxations of the shaken end members, with the choice of their supercell (64 atoms): 20 s on 4 vCPUs (Intel Xeon).", "icet and the learned potential PET-OMat, search for a special quasirandom structure, and its relaxation to start DFT from (64 atoms): 27 s on 4 vCPUs (Intel Xeon).", "Together these used 108 vCPU-hours and 5 s of an H100.", "Of these, the runs added for a random alloy's supercell (methods run: r²SCAN, a learned potential) used 108 vCPU-hours and 5 s of an H100.", "A calculation may also rest on runs that weren't added for it.", "Its runs, timed or not, include those on its pure end members."]}}